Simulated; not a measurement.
{"formula": "Cu2HgSiSe4", "space_group": "Pmn2_1", "property": "point defect", "of": {"defect": "N on Se's site", "site": ["Se", "2a", 0, 0.2886, 0.8426]}, "method": {"name": "DD-RSH-CAM supercell at one k-point, with the atoms held where r²SCAN left them after a search in PBEsol, and corrected for its size", "program": "VASP 6.6.1, with our DFT code for the band gap and the permittivities, and pydefect 0.10.1 for the correction", "known_error": "Four deep acceptors' levels were 0.4 to 1.2 eV deeper than measured."}, "notes": ["Those differ slightly, which adds to the error of any difference between the runs, and can by itself fail a check.", "Only the nearest neighbours are listed, so longer bonds may be left out.", "The remaining notes are on the crystal's structure and ground state.", "The ground state's two gaps alone don't show whether spin–orbit coupling has inverted the bands.", "r²SCAN puts Cu's and Ag's filled d levels too high, so such a compound's gap is typically 0.6 to 1.1 eV too narrow, and can close."], "caution": "Some of these results are doubtful; see the notes after them.", "structure": {"cell": {"a": 8.035, "b": 6.81, "c": 6.589}, "sites": [["Cu", "4b", 0.2517, 0.1738, 0], ["Hg", "2a", 0, 0.6493, 0.002], ["Si", "2a", 0, 0.3214, 0.4939], ["Se", "2a", 0, 0.2886, 0.8426], ["Se", "2a", 0, 0.6492, 0.4066], ["Se", "4b", 0.2268, 0.1574, 0.3642]], "relaxed_in": "r²SCAN", "starting_structure": "a calculated one from the Materials Project"}, "values": {"host_band_gap_eV": 1.45, "stable_charges": [0, -1], "transition_levels": [{"charges": "0/-1", "above_valence_band_eV": 0.78, "below_conduction_band_eV": 0.67}]}, "ground_state": {"method": "r²SCAN", "program": "our DFT code", "energy_above_hull_meV_per_atom": 0, "magnetic_order": "none"}, "notes_on_the_results": {"notes": ["Charges from +1 to −1 were calculated, in a supercell of 48 atoms whose images lie 9.5 Å apart. There, at one mean-value k-point, away from Γ, VASP relaxed nine defect structures with PBEsol, and then, with r²SCAN, the best at each charge that the defect held. A relaxation stops, often at its first step in the second functional, once it is predicted to gain under 4 meV more in the first or 8 meV in the second, and that gain is counted. One that runs out of steps may have up to 50 meV left. The size correction (after Kumagai and Oba) uses a static permittivity of 11.8 to 17.4 by axis, from our DFT code's perturbation theory with r²SCAN. That functional gives this crystal a direct gap of only 0.30 eV, so the permittivity is a rough one, from a coarse k-mesh that avoids the points of high symmetry. Of three sites it is on the one that is lowest at a charge of −1, by 0.12 and 0.13 eV in PBEsol. Its other charges were started only there, and on another site its levels may differ.", "VASP then ran DD-RSH-CAM on three of the defect's structures and on the perfect cell, with the atoms held. Those are the states that were stable in r²SCAN or might become so, and the hybrid hasn't tested any other charge. The valence-band top is the perfect cell's highest level, moved by r²SCAN's step from its k-point to the true top, and the gap of 1.4 eV is DD-RSH-CAM's by our DFT code. These values leave out spin–orbit coupling, which narrows the ground state's gap by 0.02 eV. DD-RSH-CAM's share of exact exchange falls from 100% at short range to 10% at long range, which is the inverse of the crystal's electronic permittivity, and is half way between at 0.4 Å. In our tests DD-RSH-CAM gives Cu₂O its measured gap, but makes those of CuCl, CuBr and CuI 0.5 to 0.8 eV too wide.", "As the Fermi level rises through the gap, the defect's charge goes from 0 to −1. (0/−1) lies 0.78 eV above the valence-band top and 0.67 eV below the conduction-band bottom. No positive state was found to be stable in the gap.", "Counting from the valence-band top, the study from r²SCAN's energies, in HSE06's gap of 1.0 eV, has (0/−1) shallow, about 0.037 eV from the valence-band top by a hydrogen-like model.", "At a charge of −1, it has 1 Si at 1.68 Å, 2 Cu at 1.97 Å and 1 Hg at 2.30 Å, where Se had 1 Si at 2.31 Å, 2 Cu at 2.40 Å and 1 Hg at 2.67 Å, and lies 0.3 Å off the site. At a charge of 0, with one unpaired electron and 78% of the atoms' spin on one Cu, it has 1 Si at 1.69 Å, 2 Cu at 1.94 Å and 1 Hg at 2.36 Å, where Se had 1 Si at 2.31 Å, 2 Cu at 2.40 Å and 1 Hg at 2.67 Å, and lies 0.3 Å off the site, and 2 Cu atoms have moved 0.7 Å towards the defect's site.", "At a charge of 0, DD-RSH-CAM leaves a force of 0.9 eV/Å, net of any in the perfect cell, on an atom, so that state might gain up to some tenths of an eV by relaxing."]}, "run_times": {"this_property": ["Our DFT code, r²SCAN DFPT permittivity and Born charges with their ground state (16 atoms, 120 k-points, further k-points of its own for the field's response): 2.0 min on 16 vCPUs (AMD EPYC).", "Our DFT code, RPA@r²SCAN dielectric matrix at one q-point with its ground state (16 atoms, 2 k-points, 1,504 empty bands, 150 eV screening cutoff): 35 s on 16 vCPUs (AMD EPYC).", "Our DFT code, DD-RSH-CAM single point (16 atoms, 54 k-points): 5.5 min on 16 vCPUs (AMD EPYC).", "Our DFT code, DD-RSH-CAM's screened stand-in single point with band energies (16 atoms, 54 k-points, bands at 1 k-point): 3.6 min on 16 vCPUs (AMD EPYC).", "Our DFT code, HSE06 single point with band energies (16 atoms, 54 k-points, bands at 1 k-point): 3.5 min on 16 vCPUs (AMD EPYC).", "Our DFT code, r²SCAN single point with band energies (16 atoms, 54 k-points, bands at 4 k-points): 27 s on 4 vCPUs (AMD EPYC).", "Our DFT code, r²SCAN DFPT permittivity and Born charges with their ground state (16 atoms, 36 k-points): 6.0 min on 16 vCPUs (AMD EPYC).", "Our DFT code, r²SCAN DFPT Γ-point phonons with their ground state (16 atoms, 36 k-points): 62 min on 16 vCPUs (AMD EPYC).", "pydefect, finite-size charge corrections, 10 runs: 2 s each on 4 vCPUs (Intel Xeon), summing to 20 s.", "Its runs, timed or not, include those on the perfect crystal, and the semilocal search for the defect's structures."]}}